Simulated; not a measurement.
{"film": "amorphous In–Ga–Zn oxide (In:Ga:Zn = 3:1:1)", "defect": "an added O₂ molecule", "series": "O₂ molecules in amorphous In–Ga–Zn oxide (In:Ga:Zn = 3:1:1), from site to site", "method": "Plane-wave PAW DFT in our DFT code, at the one k-point (¼, ¼, ¼) and at the film's own fixed lattice. r²SCAN found the structures, with the middle of a smooth cutoff at 330 eV in the searches and then at 540 eV. HSE06, DD-PBE0 and HISS are single points at those structures, at 510 eV. DD-PBE0 has 1/ε∞ = 0.26 of exact exchange, by the film's calculated ε∞, and HISS is a double range-separated hybrid. An even number of electrons was relaxed without spin, and then tested for a lower magnetic state in r²SCAN, but not in the hybrids. \"HSE06, relaxed\" is no single point, but has each structure converged again in HSE06. At each charge DFT relaxed starting structures about the site. Where a first round of those gave a form of the wanted sort, with an even number of electrons, a learned potential proposed more. The lowest form of that sort was taken, which needn't be the lowest in the cell. Where hops were searched, it then settled, step by step, into any lower minimum that it reaches with its charge kept, either over less than 0.2 eV or, if that minimum is no hop away, by a way no higher than its lowest hop. The film wasn't annealed about it. The two added O stay bonded: as a molecule at 0, a superoxide at −1 and a peroxide at −2. Unlike other even forms, the molecule was relaxed with spin, as a triplet, and has to keep at least 1.4 of its spin of 2 on its own atoms. Two separate added O may lie lower, and so may the charge −4, as two oxide ions. The first starts lay within about 3.5 Å of the chosen O, and were followed wherever they relaxed to. No dispersion correction was added, which would lower a molecule's energy in the film. Its turning and rattling are treated as harmonic vibrations, which is crude in a wide void. A formation energy has the Fermi level at the same method's conduction edge, counts O from ½O₂ at rest, and has Kumagai and Oba's correction for a charge's images. A level (q/q′) is the Fermi level at which those charges' lowest forms tie. Unless they say otherwise, levels are counted from the same method's conduction edge in the perfect cell, with its atoms at rest, so a positive one is in the band. The valence edge is that cell's highest filled level, and a level under it means that the holes would rather be in the band. Two charges' forms may lie at different places, and what is calculated from both then includes the energy of that move. The edges are from a 2×2×2 mesh through Γ. Electrons that spread over more than a quarter of the atoms are the band's, and give no value. Atoms' charges and spins, lengths and harmonic wavenumbers are r²SCAN's, the last with all but the defect's own atoms held. A free energy adds the ideal gases, those atoms' modes and an O₂'s spin states, less the chosen O's three modes for each O of the film that those atoms include or replace, and no other change in the film's vibrations or edges. To see whether the glass itself had relaxed, each of r²SCAN's forms was undone and relaxed, which can miss a gain. A form one hop away wasn't, and may include one. It's the end of a hop that was recorded, and others may end lower. In, Ga and Zn count as bonded to O, F or N within 2.65, 2.35 and 2.5 Å, and to Cl within 0.35 more. Two anions are bonded within 2.1 Å, or 2.3 with Cl. A metal's count of O leaves out an added O₂. Its bond to O is broken or made if it passes that length by 0.15 Å on both sides. Coordinates are in Å from the middle of the defect's anions, or from the O that has most of a lone hole, as are a form's distances to the chosen site and to other forms. The film's change leaves out any atom that is added or taken out, with its bonds.", "film's_making": "The film is modelled by 8 cubic, periodic and stoichiometric cells of 168 atoms, with no surface and no hydrogen of their own. A learned potential cooled each from a melt, at 10 K/ps from 1,900 to 700 K, at no pressure. r²SCAN relaxed the cells to zero pressure, though a cube keeps a shear stress of about 1 GPa, and aged them: it put a vacancy (neutral, and +2) or a proton at each O, or a hydride beside each metal atom, relaxed, undid that and relaxed again, and kept any form that was over 0.04 eV lower with no O–O or metal–metal bond. A wider search can still find lower ones. A sputtered or ALD film isn't made so, and its structure may differ.", "known_errors": "At 30 sites of ten such defects in three compositions, r²SCAN's search was repeated with up to twice the starts and other random shakes. Of their 55 forms, 51 kept their energy within 0.05 eV. The other four differed by 0.3 to 0.5 eV (20 to 35% of r²SCAN's mean gap), two each way, so a search can miss a lower form. In cells four times as large, relaxed again in r²SCAN at the lower cutoff and with no new search, 55 formation energies moved by 0.13 eV, and 39 levels by 0.12 (root mean squares; both about 9% of that gap). Those of charged added O, of two holes and of two trapped electrons moved by up to 0.5. At the same structures, 16 r²SCAN levels differed in VASP by 0.04 eV, and 47 formation energies by 0.08 (root mean squares; 3 and 6% of that gap). From each method's conduction edge, 27 two-electron levels of added O, and of N, F or Cl in an O's place, lay on average 0.60 eV higher in r²SCAN than in the RPA with G₀W₀'s edge, and 0.42 higher in HSE06 (20 and 14% of G₀W₀'s gap). DD-PBE0's and HISS's differed from the RPA's by 2 and 4% of it (root mean squares).", "lab_check": "No energy or level of this defect in an amorphous film was compared with a measurement, so those and their trends with composition are unchecked. We found no sound measured energy of a peroxide of In, Ga or Zn. In crystals, the enthalpies of making Li₂O₂, SrO₂ and BaO₂ from their metals' oxides and O₂ were compared with measured ones, at 298 K and with r²SCAN's harmonic modes. HSE06's were too high by 0.29 eV for each added O (a root mean square; 49% of their size), which misses our bar of 0.2 eV, DD-PBE0's by 49%, HISS's by 41% and r²SCAN's by 27%. HSE06's changes between metals were off by 17% of the measured changes, within our bar of 50%. HSE06's gap of amorphous InGaZnO₄ is 21% under measured ones, and DD-PBE0's and HISS's are 8 to 9% over.", "cell": {"atoms": "In42 Ga14 Zn14 O98", "side_Å": 12.97, "film's_density_g/cm³": 6.27}, "site": "cell 8, site 92, an O that was chosen beside its cell's widest void", "cell's_gap_eV": {"r²SCAN": 0.95, "HSE06": 2.0, "DD-PBE0": 2.79, "HISS": 2.9, "HSE06, relaxed": 2.06}, "calculated_static_permittivity_in_the_correction": 13.9, "charges": [{"charge": "0", "starting_structures": "28, of which 7 shared their charge with a band, or had another spin on the molecule", "it_is": "a triplet O₂ molecule", "bonds": ["O–O at 1.215 Å"], "its_anions": [{"atom": "O", "its_metals_(and_how_many_O_each_has)": "none", "Bader_charge_e": -0.01, "spin": 0.95}, {"atom": "O", "its_metals_(and_how_many_O_each_has)": "In at 2.61 Å (5 O)", "Bader_charge_e": -0.16, "spin": 0.8}], "from_the_chosen_site_Å": 2.02, "film's_change": {"furthest_move": "O by 0.52 Å", "move_over_0.5_Å": "1 O"}, "its_own_atoms'_wavenumbers_cm⁻¹": [1487, 239, 212, 176, 160, 122], "formation_energy_eV": {"r²SCAN": 0.82, "HSE06": 1.27, "DD-PBE0": 1.25, "HISS": 1.13, "HSE06, relaxed": 1.25}, "to_add_for_a_free_energy_eV": {"against": "0.2 bar of O₂", "100 °C": 0.66, "250 °C": 0.9}}, {"charge": "−1", "starting_structures": "14, of which 2 shared their charge with a band, or had another spin on the molecule", "it_is": "a superoxide ion", "bonds": ["O–O at 1.324 Å"], "its_anions": [{"atom": "O", "its_metals_(and_how_many_O_each_has)": "In at 2.44 Å (5 O)", "Bader_charge_e": -0.34, "spin": 0.53}, {"atom": "O", "its_metals_(and_how_many_O_each_has)": "In at 2.31 Å (5 O), Zn at 2.37 Å (4 O)", "Bader_charge_e": -0.48, "spin": 0.37}], "from_the_chosen_site_Å": 2.18, "film's_change": {"furthest_move": "O by 0.52 Å", "move_over_0.5_Å": "1 O"}, "its_own_atoms'_wavenumbers_cm⁻¹": [1166, 411, 277, 246, 201, 170], "highest_filled_Kohn–Sham_level,_where_it's_over_the_valence_edge_and_lies_at_the_defect,_from_the_conduction_edge_eV": {"r²SCAN": -0.23, "HSE06": -1.38, "DD-PBE0": -2.19, "HISS": -2.47, "HSE06, relaxed": -1.25}, "formation_energy_eV": {"r²SCAN": 0.66, "HSE06": 0.88, "DD-PBE0": 0.52, "HISS": 0.28, "HSE06, relaxed": 0.84}, "of_which_the_images'_correction_in_r²SCAN_eV": 0.08, "to_add_for_a_free_energy_eV": {"against": "0.2 bar of O₂", "100 °C": 0.71}}, {"charge": "−2", "starting_structures": "40", "it_is": "a peroxide ion", "bonds": ["O–O at 1.488 Å"], "its_anions": [{"atom": "O", "its_metals_(and_how_many_O_each_has)": "In at 2.19 Å (5 O), In at 2.33 Å (5 O)", "Bader_charge_e": -0.72}, {"atom": "O", "its_metals_(and_how_many_O_each_has)": "Ga at 2.00 Å (4 O), In at 2.28 Å (5 O)", "Bader_charge_e": -0.73}], "from_the_chosen_site_Å": 3.51, "film's_change": {"furthest_move": "O by 0.72 Å", "move_over_0.5_Å": "3 O", "bonds_made": "2 Zn–O"}, "its_own_atoms'_wavenumbers_cm⁻¹": [857, 452, 442, 355, 304, 239], "highest_filled_Kohn–Sham_level,_where_it's_over_the_valence_edge_and_lies_at_the_defect,_from_the_conduction_edge_eV": {"r²SCAN": -0.34, "HSE06": -1.42, "DD-PBE0": -2.22, "HISS": -2.43, "HSE06, relaxed": -1.31}, "formation_energy_eV": {"r²SCAN": 0.84, "HSE06": 1.02, "DD-PBE0": 0.32, "HISS": 0.04, "HSE06, relaxed": 0.95}, "of_which_the_images'_correction_in_r²SCAN_eV": 0.34, "to_add_for_a_free_energy_eV": {"against": "0.2 bar of O₂", "100 °C": 0.77}}], "between_the_charges'_forms_in_r²SCAN_Å": {"0 and −1": 0.2, "0 and −2": 3.1, "−1 and −2": 3.1}, "levels_from_the_conduction_edge_eV": {"(0/−2)": {"r²SCAN": 0.01, "HSE06": -0.12, "DD-PBE0": -0.46, "HISS": -0.55, "HSE06, relaxed": -0.15}, "(0/−1)": {"r²SCAN": -0.16, "HSE06": -0.38, "DD-PBE0": -0.73, "HISS": -0.86, "HSE06, relaxed": -0.4}, "(−1/−2)": {"r²SCAN": 0.19, "HSE06": 0.14, "DD-PBE0": -0.2, "HISS": -0.24, "HSE06, relaxed": 0.11}}, "correlation_energy_U,_the_second_electron's_level_less_the_first's_eV": {"r²SCAN": 0.35, "HSE06": 0.52, "DD-PBE0": 0.53, "HISS": 0.62, "HSE06, relaxed": 0.51}, "stablest_of_these_charges_at_the_conduction_edge,_before_any_hop": {"r²SCAN": "−1", "HSE06": "−1", "DD-PBE0": "−2", "HISS": "−2", "HSE06, relaxed": "−1"}, "those_methods_agree_on_it": false, "notes": ["At charge −1, in r²SCAN, the highest filled level lies over the conduction edge or within 0.3 eV of it, so in a larger cell the band may take its electrons."], "note_on_the_runs": "A run of rough relaxations has up to four, with the time of all and the steps of the longest.", "run_times": ["rough r²SCAN relaxations of a search, in our DFT code, 8 runs (168 to 170 atoms): 62 to 1,853 s each on 8 vCPUs (AMD EPYC, Intel Xeon).", "rough r²SCAN relaxations of a search, in our DFT code, 27 runs (168 to 170 atoms): 123 to 2,057 s each on 4 vCPUs (AMD EPYC, Intel Xeon).", "relaxations with a learned potential, and not DFT, 2 runs (170 atoms): 6 to 7 s each on one shared H100.", "r²SCAN relaxation and single point, in our DFT code (170 atoms): 501 s on 16 vCPUs (AMD EPYC).", "single points in HSE06, DD-PBE0, HISS, with the search for lower states, in our DFT code, 3 runs (170 atoms): 42 to 183 s each on one H100.", "HSE06 relaxation and single point, in our DFT code, 3 runs (170 atoms): 31 to 64 s each on one H100.", "r²SCAN force constants by finite differences, in our DFT code, 4 runs (168 to 170 atoms): 247 to 3,186 s each on 8 vCPUs (AMD EPYC, Intel Xeon).", "r²SCAN relaxation and single point, in our DFT code, 3 runs (168 to 170 atoms): 190 to 377 s each on 8 vCPUs (AMD EPYC).", "the molecule O₂ in each method, in our DFT code (2 atoms): 46 s on one H200.", "single points in HSE06, DD-PBE0, HISS, with the search for lower states, in our DFT code (168 atoms): 39 s on one H200.", "HSE06 relaxation and single point, in our DFT code (168 atoms): 23 s on one H200.", "single points in r²SCAN, HSE06, DD-PBE0, HISS, with the search for lower states, in our DFT code (168 atoms): 119 s on one H200.", "single points in HSE06, with the search for lower states, in our DFT code (168 atoms): 42 s on one H200."]}